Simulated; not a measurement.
{"material": "amorphous B₀.₈Si₀.₂O₁.₆ on monolayer MoS₂", "family": "amorphous insulators on monolayer channels", "design": {"channel": "MoS2", "host": "B", "guest": "Si", "share": 0.2, "nitrogen": 0}, "what": "one cell of amorphous B₀.₈Si₀.₂O₁.₆", "formula": "B40O80Si10", "method": "Quenched from the melt with the learned potential PET-MAD, which also gave the vibrations, and relaxed with its cell in r²SCAN (our DFT code). The gap with vibrations is from one snapshot, so its difference from the gap at rest is noisy. A gap is at Γ. It passes over one filled level for every 20 anions, and up to as many empty ones that are spread over fewer than ten atoms. The optical permittivity is from r²SCAN in VASP.", "check_against_measurements": {"summary": "This method failed its check, against 20 barriers for holes by photoemission on MoS₂ and WS₂ of one or more layers. A change of insulator was 1.31 eV off (root mean square), where 0.5 was allowed and predicting no change gives 1.28. The values were 1.0 eV off, and the worst, one each of TiO₂ and ZnO, 2.5 eV. Three changes of channel on silica were 0.95 eV off, against 0.57. Six conduction edges by internal photoemission were from 0.4 eV too low to 1.4 eV too high. These figures are from before hydrogen was tethered to the anions in the melt. The channel's gap, which the barrier for electrons subtracts, is unchecked, as are the density, the permittivity and the bonds.", "properties": {}}, "caveats": ["By our own rule, a cell is partly crystallised if its cations' strongest Bragg peak is over half a perfect crystal's. Glassy ones have 0.15 to 0.4 of it, and some lie between.", "The hybrid's gaps of these glasses can miss those of real films by about 2 eV either way. Silica's is 9.9 eV against a measured 8.9 (Afanas'ev and Stesmans, 2000)."], "quench_ps": 14.4, "partly_crystallised": false, "density_g_cm3": 1.839, "optical_permittivity_zz": 2.075, "gap_ev": {"r2scan": 6.214, "hse06": 7.268, "dielectric_dependent_pbe0": 10.332, "dielectric_dependent_pbe0_with_vibrations": 9.672}, "cations": {"B": {"anions_around": 3.025, "median_bond_angstrom": 1.365}, "Si": {"anions_around": 4.0, "median_bond_angstrom": 1.617}}, "largest_force_left_ev_angstrom": 0.047, "structure_from_learned_potential": {"lattice_angstrom": [[12.239, 0.0, 0.0], [0.0, 12.239, 0.0], [0.0, 0.0, 12.239]], "sites_fractional": [["O", 0.6313, 0.6951, 0.3423], ["O", 0.2672, 0.4228, 0.3574], ["B", 0.4108, 0.6395, 0.7112], ["O", 0.5139, 0.3925, 0.0372], ["O", 0.7175, 0.4395, 0.9902], ["B", 0.4465, 0.9578, 0.2811], ["O", 0.0858, 0.9341, 0.6932], ["O", 0.6, 0.7826, 0.513], ["O", 0.0414, 0.2462, 0.4721], ["B", 0.8713, 0.941, 0.329], ["O", 0.3534, 0.435, 0.1832], ["B", 0.121, 0.2528, 0.5551], ["O", 0.9861, 0.3454, 0.2874], ["B", 0.3137, 0.6832, 0.5275], ["O", 0.9131, 0.0398, 0.2931], ["B", 0.7533, 0.6954, 0.721], ["O", 0.8844, 0.3543, 0.654], ["B", 0.0143, 0.8643, 0.641], ["B", 0.1547, 0.0205, 0.387], ["O", 0.2258, 0.0609, 0.4607], ["B", 0.6647, 0.5165, 0.5239], ["B", 0.4096, 0.3485, 0.7289], ["B", 0.0634, 0.966, 0.0206], ["B", 0.4995, 0.4046, 0.5565], ["O", 0.1526, 0.6641, 0.9716], ["O", 0.0824, 0.5085, 0.4336], ["B", 0.2909, 0.1972, 0.9741], ["O", 0.0205, 0.524, 0.992], ["O", 0.5339, 0.7431, 0.1797], ["Si", 0.2066, 0.5352, 0.3902], ["B", 0.6438, 0.7005, 0.4534], ["O", 0.447, 0.4231, 0.6528], ["O", 0.3682, 0.9037, 0.3391], ["O", 0.9349, 0.8526, 0.3489], ["O", 0.7608, 0.2276, 0.228], ["O", 0.5384, 0.888, 0.6589], ["O", 0.0314, 0.9791, 0.1277], ["O", 0.338, 0.4969, 0.9823], ["B", 0.9467, 0.6764, 0.6331], ["B", 0.9932, 0.5138, 0.4956], ["Si", 0.4633, 0.1505, 0.8236], ["Si", 0.5966, 0.4867, 0.9929], ["O", 0.6874, 0.1258, 0.3774], ["Si", 0.9485, 0.3074, 0.4064], ["O", 0.5106, 0.131, 0.0769], ["B", 0.2766, 0.1603, 0.467], ["B", 0.9897, 0.4241, 0.0322], ["O", 0.4427, 0.7229, 0.3487], ["O", 0.5572, 0.4913, 0.5127], ["O", 0.2694, 0.5861, 0.4946], ["O", 0.6888, 0.1962, 0.0493], ["O", 0.7613, 0.9266, 0.3399], ["O", 0.3429, 0.5999, 0.7892], ["O", 0.5727, 0.1752, 0.896], ["B", 0.7132, 0.1596, 0.1517], ["Si", 0.0198, 0.0734, 0.2186], ["O", 0.7331, 0.4376, 0.5651], ["O", 0.9579, 0.5799, 0.5745], ["O", 0.0429, 0.043, 0.9436], ["O", 0.5212, 0.7424, 0.9876], ["O", 0.5514, 0.9605, 0.3217], ["O", 0.3559, 0.1476, 0.8985], ["Si", 0.1916, 0.7739, 0.032], ["O", 0.8631, 0.6819, 0.7052], ["B", 0.5923, 0.598, 0.7961], ["B", 0.433, 0.2703, 0.4183], ["Si", 0.3827, 0.3991, 0.0597], ["O", 0.4168, 0.0035, 0.1851], ["B", 0.76, 0.2009, 0.3374], ["O", 0.7018, 0.6209, 0.7876], ["O", 0.9619, 0.2645, 0.8039], ["B", 0.1601, 0.7068, 0.257], ["O", 0.432, 0.3292, 0.3227], ["O", 0.4905, 0.3065, 0.5058], ["O", 0.454, 0.2472, 0.7333], ["O", 0.9293, 0.9341, 0.6124], ["O", 0.3324, 0.3824, 0.8014], ["O", 0.324, 0.285, 0.0344], ["O", 0.4449, 0.8542, 0.8251], ["O", 0.6893, 0.0529, 0.1786], ["Si", 0.4355, 0.8396, 0.9565], ["O", 0.2285, 0.2454, 0.5198], ["B", 0.6108, 0.8133, 0.6212], ["B", 0.0125, 0.3021, 0.1869], ["B", 0.0452, 0.8437, 0.3607], ["B", 0.5371, 0.7209, 0.2891], ["O", 0.1082, 0.9215, 0.4077], ["O", 0.8305, 0.2502, 0.4088], ["O", 0.3155, 0.8044, 0.9966], ["O", 0.3021, 0.7761, 0.4657], ["O", 0.0976, 0.2714, 0.6584], ["B", 0.3731, 0.8029, 0.3851], ["B", 0.8372, 0.4084, 0.5751], ["O", 0.1847, 0.761, 0.1636], ["B", 0.1185, 0.1209, 0.9141], ["O", 0.3785, 0.1728, 0.4227], ["O", 0.0235, 0.7548, 0.6208], ["B", 0.3505, 0.3955, 0.2864], ["O", 0.5923, 0.5879, 0.0792], ["O", 0.1256, 0.1665, 0.816], ["O", 0.5227, 0.6428, 0.7211], ["B", 0.5496, 0.6904, 0.0823], ["B", 0.0003, 0.0099, 0.6673], ["O", 0.4781, 0.0366, 0.7599], ["B", 0.8859, 0.3303, 0.7662], ["O", 0.1637, 0.5039, 0.8645], ["O", 0.985, 0.1139, 0.6832], ["Si", 0.2958, 0.4974, 0.8564], ["O", 0.1923, 0.1511, 0.9957], ["O", 0.3709, 0.6907, 0.6212], ["Si", 0.6695, 0.0151, 0.3051], ["O", 0.8076, 0.3816, 0.829], ["B", 0.4691, 0.0291, 0.09], ["O", 0.2069, 0.6081, 0.2802], ["O", 0.0888, 0.7454, 0.3327], ["O", 0.4762, 0.9549, 0.0075], ["B", 0.1123, 0.5641, 0.9443], ["O", 0.1133, 0.8712, 0.9912], ["O", 0.7044, 0.6175, 0.502], ["B", 0.5899, 0.167, 0.0048], ["B", 0.0434, 0.2025, 0.7406], ["O", 0.0512, 0.3742, 0.1112], ["O", 0.9149, 0.4253, 0.4782], ["O", 0.1276, 0.0797, 0.2954], ["B", 0.4886, 0.9263, 0.7507], ["O", 0.0026, 0.1932, 0.1664], ["O", 0.8943, 0.3764, 0.0045], ["O", 0.7009, 0.7837, 0.6799], ["O", 0.5556, 0.526, 0.8725], ["B", 0.8069, 0.3986, 0.939]]}, "structure_after_r2scan": {"lattice_angstrom": [[12.434, -0.368, 0.234], [-0.368, 12.183, -0.226], [0.234, -0.226, 11.899]], "sites_fractional": [["O", 0.6139, 0.677, 0.3379], ["O", 0.2656, 0.4465, 0.3738], ["B", 0.4306, 0.6419, 0.7119], ["O", 0.5096, 0.4006, 0.0443], ["O", 0.7142, 0.4574, 0.0108], ["B", 0.4367, 0.9601, 0.2871], ["O", 0.093, 0.9473, 0.7014], ["O", 0.6253, 0.7807, 0.5081], ["O", 0.055, 0.2613, 0.4769], ["B", 0.8498, 0.9232, 0.3029], ["O", 0.3437, 0.4476, 0.1885], ["B", 0.1183, 0.2543, 0.5711], ["O", 0.995, 0.3384, 0.2877], ["B", 0.319, 0.6997, 0.5521], ["O", 0.8944, 0.0249, 0.2727], ["B", 0.7653, 0.7099, 0.7258], ["O", 0.8738, 0.3538, 0.6636], ["B", 0.0317, 0.8735, 0.636], ["B", 0.1261, 0.9996, 0.3794], ["O", 0.1875, 0.0329, 0.4667], ["B", 0.6714, 0.5008, 0.5078], ["B", 0.4296, 0.3452, 0.7162], ["B", 0.0722, 0.9533, 0.0117], ["B", 0.5022, 0.3832, 0.5253], ["O", 0.1632, 0.6575, 0.947], ["O", 0.0811, 0.5218, 0.4424], ["B", 0.2957, 0.1948, 0.9718], ["O", 0.0309, 0.5135, 0.9803], ["O", 0.5136, 0.7516, 0.1929], ["Si", 0.2068, 0.5572, 0.4104], ["B", 0.6466, 0.6888, 0.4465], ["O", 0.4632, 0.4129, 0.6301], ["O", 0.3558, 0.9021, 0.3426], ["O", 0.9087, 0.835, 0.3165], ["O", 0.7646, 0.227, 0.2437], ["O", 0.5695, 0.9021, 0.65], ["O", 0.0361, 0.9667, 0.1217], ["O", 0.3434, 0.4979, 0.9809], ["B", 0.9543, 0.69, 0.6377], ["B", 0.9901, 0.5203, 0.5038], ["Si", 0.4779, 0.1593, 0.8223], ["Si", 0.5956, 0.4974, 0.0015], ["O", 0.6981, 0.1105, 0.3914], ["Si", 0.9592, 0.3059, 0.413], ["O", 0.503, 0.1476, 0.0854], ["B", 0.2484, 0.1302, 0.4754], ["B", 0.9893, 0.4212, 0.0316], ["O", 0.4405, 0.7352, 0.378], ["O", 0.5764, 0.4534, 0.4724], ["O", 0.2612, 0.6042, 0.5246], ["O", 0.6841, 0.2134, 0.0644], ["O", 0.7401, 0.9101, 0.316], ["O", 0.3583, 0.5969, 0.7871], ["O", 0.5776, 0.1958, 0.9036], ["B", 0.7073, 0.1675, 0.1626], ["Si", 0.0093, 0.0642, 0.2111], ["O", 0.7358, 0.4368, 0.5669], ["O", 0.9481, 0.5877, 0.5824], ["O", 0.0509, 0.0283, 0.9346], ["O", 0.5236, 0.7542, 0.9943], ["O", 0.5383, 0.9636, 0.33], ["O", 0.3644, 0.1536, 0.8912], ["Si", 0.2025, 0.7682, 0.0145], ["O", 0.8755, 0.7113, 0.7147], ["B", 0.6053, 0.5993, 0.7957], ["B", 0.3919, 0.2468, 0.4001], ["Si", 0.3795, 0.4046, 0.0626], ["O", 0.4131, 0.0103, 0.1928], ["B", 0.77, 0.1898, 0.3512], ["O", 0.7131, 0.6304, 0.7896], ["O", 0.9482, 0.2714, 0.8178], ["B", 0.1569, 0.7037, 0.2424], ["O", 0.3708, 0.3026, 0.3069], ["O", 0.4648, 0.2877, 0.4745], ["O", 0.4778, 0.2492, 0.7254], ["O", 0.9544, 0.9392, 0.5974], ["O", 0.353, 0.3782, 0.7926], ["O", 0.3197, 0.2874, 0.0359], ["O", 0.4756, 0.8571, 0.8198], ["O", 0.6727, 0.06, 0.1805], ["Si", 0.4478, 0.8478, 0.953], ["O", 0.2178, 0.213, 0.5478], ["B", 0.6348, 0.8207, 0.6167], ["B", 0.0138, 0.2935, 0.1811], ["B", 0.0169, 0.8207, 0.3176], ["B", 0.5239, 0.7222, 0.3018], ["O", 0.0894, 0.8922, 0.3692], ["O", 0.8466, 0.2347, 0.4216], ["O", 0.3236, 0.8098, 0.9765], ["O", 0.3018, 0.7939, 0.4968], ["O", 0.0875, 0.2915, 0.6726], ["B", 0.367, 0.8127, 0.4047], ["B", 0.8344, 0.4061, 0.5821], ["O", 0.2052, 0.7432, 0.1472], ["B", 0.1197, 0.1193, 0.917], ["O", 0.3427, 0.1441, 0.4137], ["O", 0.0389, 0.7626, 0.6162], ["B", 0.327, 0.3995, 0.2891], ["O", 0.5836, 0.6028, 0.0871], ["O", 0.1145, 0.1905, 0.8358], ["O", 0.5404, 0.6373, 0.7173], ["B", 0.5409, 0.7026, 0.0911], ["B", 0.0122, 0.0176, 0.669], ["O", 0.499, 0.0431, 0.7613], ["B", 0.8774, 0.3358, 0.7792], ["O", 0.1794, 0.4845, 0.8548], ["O", 0.99, 0.1195, 0.6919], ["Si", 0.3098, 0.49, 0.8504], ["O", 0.2012, 0.1358, 0.994], ["O", 0.397, 0.7028, 0.628], ["Si", 0.66, 0.0092, 0.3059], ["O", 0.8039, 0.3908, 0.8463], ["B", 0.4675, 0.0409, 0.0966], ["O", 0.2138, 0.6405, 0.3086], ["O", 0.052, 0.7245, 0.2723], ["O", 0.4825, 0.9668, 0.0095], ["B", 0.1247, 0.5514, 0.9292], ["O", 0.1241, 0.8614, 0.9822], ["O", 0.7033, 0.607, 0.4911], ["B", 0.5873, 0.1857, 0.0155], ["B", 0.0365, 0.2171, 0.7562], ["O", 0.0502, 0.3641, 0.0999], ["O", 0.9181, 0.4239, 0.4851], ["O", 0.1016, 0.0759, 0.3037], ["B", 0.5153, 0.9345, 0.7457], ["O", 0.0005, 0.1831, 0.1588], ["O", 0.8829, 0.392, 0.028], ["O", 0.7147, 0.7927, 0.6828], ["O", 0.5662, 0.5277, 0.8745], ["B", 0.8014, 0.4121, 0.9597]]}, "run_times": ["r²SCAN and HSE06 on the channel in our DFT code, 2 runs (3 to 12 atoms): 8 to 30 s each on 16 vCPUs (AMD EPYC, Intel Xeon).", "melt, quench and vibrations of the glass with PET-MAD, 6 runs (130 atoms): 3,027 to 3,882 s each on 4 vCPUs (AMD EPYC).", "r²SCAN relaxation of the glass in our DFT code, 6 runs (130 atoms): 197 to 810 s each on 16 vCPUs (AMD EPYC, Intel Xeon).", "levels of the glass in our DFT code, once with HSE06 and twice with dielectric-dependent PBE0, 6 runs (130 atoms): 247 to 446 s each on 16 vCPUs (AMD EPYC).", "melt and quench of the film with PET-MAD, 16 runs (155 atoms): 1,628 to 8,226 s each on 4 vCPUs (AMD EPYC, Intel Xeon).", "relaxation of the sheet on the film with PET-MAD and D3, 16 runs (191 atoms): 598 to 1,290 s each on 4 vCPUs (AMD EPYC).", "r²SCAN+rVV10 relaxation of the stack in our DFT code, 16 runs (191 atoms): 66 to 151 s each on 16 vCPUs (AMD EPYC, Intel Xeon)."]}